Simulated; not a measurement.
{"material": "P6/mmm LaZn₅(11-21) on Pnma Nb₂C(100)", "family": "joints between two conductors", "design": {"substrate": "Nb2C", "film": "LaZn5", "fit": 1}, "method": "One abrupt interface between two stoichiometric slabs in vacuum, at 0 K, with the film strained to the substrate. Indices are on the axes of each space group's standard setting. Each crystal was relaxed beforehand in r²SCAN+rVV10 in VASP. The learned potential PET-MAD ranked its faces and endings, and with D3 chose the arrangement, and but for magnetic metals and some other magnets set the film's thinning and inner displacements and each slab's far face, which DFT holds as they are. r²SCAN+rVV10 in our DFT code (PAW, 480 eV, dipole correction) relaxed up to 6 Å on each side of the interface, and the same atoms of each slab alone, for up to three pairs of endings. The values are those of the pair with the highest work of separation less the cost of its two cuts, which is the potential's less what the bare slabs gain in DFT.", "check_against_measurements": {"summary": "The works were compared with published values for 30 pairs. The 6 pairs of solid elements, whose values rest on estimated surface energies, were 0.27 J/m² off (root mean square), but the 24 of a metal on a carbide, nitride or boride, mostly measured as liquid drops and then raised by 28% (the median by which the solid metals' calculated surface energies exceed their liquids' measured surface tensions), were 1.3 J/m² too high on average, and their differences hardly beat predicting none (1.15 against 1.26 J/m²). The work functions of 41 faces, nearly all of elements, were 0.31 eV off, and 0.11 eV too low on average. Works between other compounds, and the distance, are unchecked. About a fifth of the library was added after this comparison: most of its magnets, ordered alloys and semimetals, every crystal of over 24 atoms, and those with Pr, Nd or a noble gas.", "properties": {"work of separation": {"bar": "missed, with an error in a change of 1.18 J/m², against a bar of 0.45 and 1.44 for predicting no change", "least_change_taken_as_resolved": "1.45 J/m²"}, "contact potential": {"bar": "missed, with an error in a change of 0.41 eV, against a bar of 0.30 and 0.82 for predicting no change", "least_change_taken_as_resolved": "0.45 eV"}}}, "warnings": ["Nothing tests how far the two crystals would react in time, or whether this interface could be grown. Other faces, endings or oxygen contents can give very different values."], "caution": "Some of these results are doubtful; see the notes after them.", "substrate": {"formula": "Nb2C", "space_group": "Pnma", "lattice_lengths_A": [10.951, 3.088, 4.964], "face": "(100)", "cells_in_the_ending": 1, "outer_planes_before_relaxing": "Nb, C at 0.9 Å, Nb at 1.7 Å, Nb at 2.7 Å", "on_the_relaxed_bare_face": "each element's outermost atom lies at a depth of 0.0 Å for Nb and 0.6 Å for C", "bare_work_function_eV": 3.5}, "film": {"formula": "LaZn5", "space_group": "P6/mmm", "lattice_lengths_A": [5.41, 5.41, 4.183], "face": "(11-21)", "cells_in_the_ending": 1, "outer_planes_before_relaxing": "Zn, LaZn₄ at 1.1 Å, Zn at 2.3 Å", "on_the_relaxed_bare_face": "each element's outermost atom lies at a depth of 0.0 Å for Zn and 0.7 Å for La", "note": "The lattice lengths are the unstrained crystal's, and the bare levels the strained film's.", "bare_work_function_eV": 3.9}, "fit": "2 cells of LaZn₅(11-21) on 6 of Nb₂C(100), with [1-100] along [010], in 92.0 Å² and 180 atoms; the film is strained by −0.3% and −1.1% in the plane and +0.7% along its normal", "values": {"work_of_separation_J_per_m2": 3.33, "shortest_distance_across_A": 2.13, "contact_potential_eV": 0.4}, "standard_errors": {"work_of_separation_J_per_m2": 0.04, "contact_potential_eV": 0.06}, "definitions": {"work_of_separation_J_per_m2": "The energy to part the interface into two relaxed slabs, with the film still strained.", "shortest_distance_across_A": "The shortest distance between an atom of the substrate and one of the film.", "contact_potential_eV": "The film's work function less the substrate's, on the bare faces that join.", "standard_errors": "Rough allowances for tied endings, a field in a slab, charge in r²SCAN's bands or a semimetal's gap on the k-mesh. They aren't statistical, and leave out the method's own error."}, "search": ["the learned potential PET-MAD, with D3's dispersion, relaxed 64 placings of 4 pairs of endings, and has a work of separation of 3.35 J/m² for this one", "Nb₂C ends, before relaxing and in one cell of its face, in Nb, C at 0.9 Å, Nb at 1.7 Å, Nb at 2.7 Å", "LaZn₅ ends, before relaxing and in one cell of its face, in Zn, LaZn₄ at 1.1 Å, Zn at 2.3 Å"], "other_endings": ["in the same DFT with LaZn₅ ending in LaZn₄, Zn at 1.1 Å, LaZn₄ at 2.3 Å, which ranks 0.07 J/m² behind: contact potential +0.27 eV and work of separation 3.25 J/m², with a bare work function of 3.77 eV for LaZn₅ and Zn–C nearest across (its joined cell's furthest atom, of Zn, moved 1.35 Å; less sure, for a rearranged joined cell)", "in the same DFT with Nb₂C ending in another arrangement of the same planes and LaZn₅ ending in LaZn₄, Zn at 1.1 Å, LaZn₄ at 2.3 Å, which ranks 0.22 J/m² behind: contact potential +0.37 eV and work of separation 3.26 J/m², with a bare work function of 3.39 eV for Nb₂C, a bare work function of 3.77 eV for LaZn₅ and Zn–C nearest across (its joined cell's furthest atom, of Zn, moved 1.34 Å; less sure, for a rearranged joined cell)", "another pair of endings ties with the first, in this ranking or in the potential's alone, so its values could have come first"], "bonding": "shortest distance across 2.13 Å (Zn–C, the film's atom first); contacts within 1.17 times their covalent radii and 0.7 Å of both atoms' shortest: Zn–C 4.3 per nm² at 2.13–2.15 Å, Zn–Nb 15.2 per nm² at 2.71–2.96 Å, La–C 2.2 per nm² at 2.74 Å, La–Nb 4.3 per nm² at 3.27–3.39 Å", "structure": {"cell_A": [[9.264, 0.0, 0.0], [0.0, 9.928, 0.0], [0.0, 0.0, 43.2]], "symbols": "Nb C Nb Nb C Nb Nb C Nb Nb C Nb Nb C Nb Nb C Nb Nb C Nb Nb C Nb Nb C Nb Nb C Nb Nb C Nb Nb C Nb Nb C Nb Nb C Nb Nb C Nb Nb C Nb Nb C Nb Nb C Nb Nb C Nb Nb C Nb Nb C Nb Nb C Nb Nb C Nb Nb C Nb Nb C Nb Nb C Nb Nb C Nb Nb C Nb Nb C Nb Nb C Nb Nb C Nb Nb C Nb Nb C Nb Nb C Nb Nb C Nb Nb C Nb La Zn Zn Zn Zn Zn La Zn Zn Zn Zn Zn La Zn Zn Zn Zn Zn La Zn Zn Zn Zn Zn La Zn Zn Zn Zn Zn La Zn Zn Zn Zn Zn La Zn Zn Zn Zn Zn La Zn Zn Zn Zn Zn La Zn Zn Zn Zn Zn La Zn Zn Zn Zn Zn La Zn Zn Zn Zn Zn La Zn Zn Zn Zn Zn", "substrate_atoms": 108, "positions_from_the_learned_potential_A": [[2.32, 3.66, 7.2], [0.78, 2.4, 7.77], [2.32, 1.13, 8.64], [0.77, 3.66, 9.74], [2.32, 4.94, 10.56], [0.77, 1.24, 11.39], [2.32, 3.74, 12.41], [0.77, 0.05, 13.27], [2.32, 1.32, 14.13], [0.77, 3.8, 15.16], [2.32, 2.53, 16.02], [0.77, 1.26, 16.88], [2.31, 3.71, 17.89], [0.77, 2.44, 18.74], [2.32, 1.17, 19.58], [0.77, 3.63, 20.64], [2.34, 4.92, 21.4], [0.74, 1.2, 22.17], [2.32, 8.63, 7.2], [0.78, 7.36, 7.77], [2.32, 6.09, 8.64], [0.77, 8.63, 9.74], [2.32, 9.91, 10.56], [0.77, 6.2, 11.39], [2.32, 8.7, 12.41], [0.77, 5.01, 13.27], [2.32, 6.28, 14.13], [0.77, 8.77, 15.16], [2.32, 7.5, 16.02], [0.77, 6.22, 16.88], [2.32, 8.69, 17.9], [0.77, 7.41, 18.74], [2.33, 6.14, 19.54], [0.78, 8.6, 20.64], [2.3, 9.87, 21.53], [0.8, 6.17, 22.17], [5.41, 3.66, 7.2], [3.86, 2.4, 7.77], [5.41, 1.13, 8.64], [3.86, 3.66, 9.74], [5.4, 4.94, 10.56], [3.86, 1.24, 11.39], [5.4, 3.74, 12.41], [3.86, 0.05, 13.27], [5.4, 1.32, 14.13], [3.86, 3.8, 15.16], [5.4, 2.53, 16.02], [3.86, 1.26, 16.88], [5.4, 3.72, 17.9], [3.86, 2.45, 18.74], [5.4, 1.18, 19.57], [3.88, 3.6, 20.65], [5.44, 4.92, 21.45], [3.85, 1.17, 22.37], [5.41, 8.63, 7.2], [3.86, 7.36, 7.77], [5.41, 6.09, 8.64], [3.86, 8.63, 9.74], [5.4, 9.91, 10.56], [3.86, 6.2, 11.39], [5.4, 8.7, 12.41], [3.86, 5.01, 13.27], [5.4, 6.28, 14.13], [3.86, 8.77, 15.16], [5.4, 7.5, 16.02], [3.86, 6.22, 16.88], [5.4, 8.69, 17.9], [3.87, 7.42, 18.75], [5.41, 6.15, 19.57], [3.84, 8.58, 20.71], [5.37, 9.88, 21.45], [3.9, 6.09, 22.28], [8.49, 3.66, 7.2], [6.95, 2.4, 7.77], [8.5, 1.13, 8.64], [6.95, 3.66, 9.74], [8.49, 4.94, 10.56], [6.95, 1.24, 11.39], [8.49, 3.74, 12.41], [6.95, 0.05, 13.27], [8.49, 1.32, 14.13], [6.95, 3.8, 15.16], [8.49, 2.53, 16.02], [6.95, 1.26, 16.88], [8.49, 3.72, 17.9], [6.94, 2.46, 18.75], [8.47, 1.18, 19.55], [6.98, 3.62, 20.71], [8.5, 4.91, 21.53], [6.91, 1.12, 22.29], [8.49, 8.63, 7.2], [6.95, 7.36, 7.77], [8.5, 6.09, 8.64], [6.95, 8.63, 9.74], [8.49, 9.91, 10.56], [6.95, 6.2, 11.39], [8.49, 8.7, 12.41], [6.95, 5.01, 13.27], [8.49, 6.28, 14.13], [6.95, 8.77, 15.16], [8.49, 7.5, 16.02], [6.95, 6.22, 16.88], [8.49, 8.68, 17.89], [6.95, 7.41, 18.74], [8.48, 6.13, 19.58], [6.93, 8.57, 20.65], [8.47, 9.88, 21.4], [6.96, 6.13, 22.37], [7.71, 4.74, 35.89], [9.16, 9.65, 36.0], [6.26, 9.65, 35.99], [5.32, 2.21, 35.82], [0.83, 2.21, 35.83], [7.71, 1.52, 34.84], [7.72, 8.26, 33.65], [9.21, 3.26, 33.59], [6.22, 3.26, 33.59], [0.8, 0.76, 33.63], [5.37, 0.76, 33.63], [7.71, 5.04, 32.48], [7.72, 1.79, 31.35], [4.62, 1.84, 31.37], [1.55, 1.83, 31.37], [5.4, 9.27, 31.35], [0.76, 9.27, 31.35], [7.72, 8.55, 30.25], [7.72, 5.34, 29.1], [9.25, 0.38, 29.1], [6.19, 0.37, 29.1], [5.4, 2.85, 29.1], [0.77, 2.86, 29.1], [7.76, 2.16, 27.96], [7.61, 8.85, 26.72], [0.11, 3.97, 26.92], [6.27, 3.81, 26.65], [0.75, 1.46, 26.75], [5.42, 1.47, 27.03], [7.48, 5.85, 25.97], [8.45, 3.67, 24.02], [5.27, 3.51, 23.16], [1.75, 1.93, 24.54], [5.65, 1.03, 24.65], [8.7, 0.71, 24.56], [8.36, 8.6, 23.04], [3.08, 9.7, 35.89], [4.53, 4.69, 36.0], [1.63, 4.69, 35.99], [0.69, 7.17, 35.82], [5.46, 7.18, 35.83], [3.08, 6.48, 34.84], [3.08, 3.29, 33.65], [4.58, 8.23, 33.59], [1.59, 8.23, 33.59], [5.43, 5.72, 33.63], [0.73, 5.72, 33.63], [3.08, 0.08, 32.48], [3.08, 6.76, 31.35], [9.25, 6.8, 31.37], [6.18, 6.8, 31.37], [0.77, 4.31, 31.35], [5.4, 4.31, 31.35], [3.09, 3.59, 30.25], [3.09, 0.38, 29.1], [4.62, 5.34, 29.1], [1.56, 5.34, 29.1], [0.77, 7.82, 29.1], [5.4, 7.82, 29.1], [3.04, 7.12, 27.95], [3.2, 3.88, 26.73], [4.53, 8.78, 26.66], [1.43, 8.94, 26.93], [5.38, 6.44, 27.03], [0.79, 6.42, 26.75], [3.33, 0.88, 25.97], [2.36, 8.64, 24.02], [9.06, 6.89, 24.54], [5.53, 8.47, 23.16], [2.11, 5.68, 24.55], [5.15, 6.0, 24.65], [2.45, 3.63, 23.04]], "relaxed_positions_A": [[2.32, 3.66, 7.2], [0.78, 2.4, 7.77], [2.32, 1.13, 8.64], [0.77, 3.66, 9.74], [2.32, 4.94, 10.56], [0.77, 1.24, 11.39], [2.32, 3.74, 12.41], [0.77, 0.05, 13.27], [2.32, 1.32, 14.13], [0.77, 3.8, 15.16], [2.32, 2.53, 16.02], [0.77, 1.26, 16.88], [2.32, 3.69, 17.89], [0.78, 2.43, 18.76], [2.33, 1.15, 19.6], [0.8, 3.64, 20.66], [2.37, 4.9, 21.44], [0.74, 1.23, 22.21], [2.32, 8.63, 7.2], [0.78, 7.36, 7.77], [2.32, 6.09, 8.64], [0.77, 8.63, 9.74], [2.32, 9.91, 10.56], [0.77, 6.2, 11.39], [2.32, 8.7, 12.41], [0.77, 5.01, 13.27], [2.32, 6.28, 14.13], [0.77, 8.77, 15.16], [2.32, 7.5, 16.02], [0.77, 6.22, 16.88], [2.32, 8.66, 17.91], [0.76, 7.39, 18.76], [2.33, 6.13, 19.58], [0.75, 8.6, 20.66], [2.28, 9.86, 21.59], [0.81, 6.19, 22.21], [5.41, 3.66, 7.2], [3.86, 2.4, 7.77], [5.41, 1.13, 8.64], [3.86, 3.66, 9.74], [5.4, 4.94, 10.56], [3.86, 1.24, 11.39], [5.4, 3.74, 12.41], [3.86, 0.05, 13.27], [5.4, 1.32, 14.13], [3.86, 3.8, 15.16], [5.4, 2.53, 16.02], [3.86, 1.26, 16.88], [5.42, 3.7, 17.91], [3.86, 2.43, 18.76], [5.4, 1.16, 19.61], [3.91, 3.62, 20.67], [5.45, 4.92, 21.5], [3.83, 1.18, 22.37], [5.41, 8.63, 7.2], [3.86, 7.36, 7.77], [5.41, 6.09, 8.64], [3.86, 8.63, 9.74], [5.4, 9.91, 10.56], [3.86, 6.2, 11.39], [5.4, 8.7, 12.41], [3.86, 5.01, 13.27], [5.4, 6.28, 14.13], [3.86, 8.77, 15.16], [5.4, 7.5, 16.02], [3.86, 6.22, 16.88], [5.39, 8.66, 17.91], [3.86, 7.41, 18.78], [5.41, 6.13, 19.61], [3.79, 8.57, 20.74], [5.36, 9.88, 21.5], [3.9, 6.07, 22.38], [8.49, 3.66, 7.2], [6.95, 2.4, 7.77], [8.5, 1.13, 8.64], [6.95, 3.66, 9.74], [8.49, 4.94, 10.56], [6.95, 1.24, 11.39], [8.49, 3.74, 12.41], [6.95, 0.05, 13.27], [8.49, 1.32, 14.13], [6.95, 3.8, 15.16], [8.49, 2.53, 16.02], [6.95, 1.26, 16.88], [8.49, 3.7, 17.91], [6.94, 2.44, 18.78], [8.48, 1.16, 19.58], [7.02, 3.6, 20.74], [8.53, 4.89, 21.59], [6.91, 1.11, 22.38], [8.49, 8.63, 7.2], [6.95, 7.36, 7.77], [8.5, 6.09, 8.64], [6.95, 8.63, 9.74], [8.49, 9.91, 10.56], [6.95, 6.2, 11.39], [8.49, 8.7, 12.41], [6.95, 5.01, 13.27], [8.49, 6.28, 14.13], [6.95, 8.77, 15.16], [8.49, 7.5, 16.02], [6.95, 6.22, 16.88], [8.49, 8.66, 17.89], [6.94, 7.4, 18.76], [8.48, 6.11, 19.6], [6.89, 8.59, 20.67], [8.44, 9.87, 21.44], [6.97, 6.14, 22.37], [7.71, 4.5, 35.94], [9.16, 9.41, 36.05], [6.26, 9.41, 36.04], [5.32, 1.97, 35.87], [0.83, 1.97, 35.87], [7.71, 1.27, 34.89], [7.71, 8.01, 33.7], [9.21, 3.02, 33.64], [6.22, 3.02, 33.64], [0.8, 0.52, 33.68], [5.36, 0.52, 33.68], [7.71, 4.8, 32.53], [7.72, 1.55, 31.4], [4.62, 1.59, 31.42], [1.54, 1.59, 31.42], [5.4, 9.03, 31.4], [0.76, 9.03, 31.4], [7.72, 8.31, 30.29], [7.72, 5.1, 29.15], [9.25, 0.13, 29.15], [6.19, 0.13, 29.15], [5.4, 2.61, 29.15], [0.77, 2.61, 29.15], [7.77, 1.9, 28.02], [7.36, 8.67, 26.6], [0.23, 3.73, 27.02], [6.59, 3.64, 26.71], [0.78, 1.22, 26.78], [5.33, 1.22, 27.1], [6.49, 5.45, 24.98], [8.75, 3.65, 24.02], [5.48, 3.55, 23.15], [2.0, 1.7, 24.64], [6.31, 1.88, 24.91], [8.71, 0.68, 24.61], [8.26, 8.57, 23.12], [3.08, 9.46, 35.94], [4.53, 4.45, 36.05], [1.62, 4.44, 36.04], [0.69, 6.93, 35.87], [5.46, 6.94, 35.87], [3.08, 6.24, 34.89], [3.08, 3.05, 33.7], [4.58, 7.98, 33.64], [1.58, 7.98, 33.64], [5.43, 5.48, 33.68], [0.73, 5.48, 33.68], [3.08, -0.17, 32.53], [3.08, 6.51, 31.4], [9.25, 6.56, 31.42], [6.18, 6.56, 31.42], [0.77, 4.06, 31.4], [5.4, 4.06, 31.4], [3.09, 3.35, 30.29], [3.09, 0.14, 29.15], [4.62, 5.1, 29.15], [1.56, 5.09, 29.15], [0.77, 7.57, 29.15], [5.4, 7.58, 29.15], [3.03, 6.86, 28.02], [3.44, 3.7, 26.6], [4.21, 8.6, 26.71], [1.31, 8.69, 27.02], [5.48, 6.18, 27.1], [0.76, 6.18, 26.78], [4.32, 0.48, 24.98], [2.05, 8.62, 24.02], [8.8, 6.66, 24.64], [5.33, 8.51, 23.15], [2.09, 5.65, 24.62], [4.49, 6.84, 24.91], [2.55, 3.6, 23.12]], "largest_force_eV_per_A": 0.041}, "notes_on_the_results": {"warnings": ["The joined cell has rearranged, moving an atom of Zn in LaZn₅ by 2.4 Å, and another search could end elsewhere."]}, "run_times": ["structure search with the learned potential PET-MAD and D3 (180 atoms): 317 s on 16 vCPUs (AMD EPYC).", "r²SCAN+rVV10 relaxation of a slab in our DFT code, 6 runs (72 to 180 atoms): 86 to 979 s each on 16 vCPUs (Intel Xeon).", "r²SCAN+rVV10 single point of a slab in our DFT code, 3 runs (180 atoms): 159 to 394 s each on 60 vCPUs (Intel Xeon).", "r²SCAN+rVV10 relaxation of a slab in our DFT code (108 atoms): 577 s on 16 vCPUs (Intel Xeon).", "r²SCAN+rVV10 single point of a slab in our DFT code (108 atoms): 413 s on 16 vCPUs (AMD EPYC).", "r²SCAN+rVV10 single point of a slab in our DFT code, 3 runs (72 to 108 atoms): 55 to 119 s each on 16 vCPUs (AMD EPYC, Intel Xeon)."]}